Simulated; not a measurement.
{"formula": "La8RhIr4", "space_group": "R-3m", "property": "electric field gradients and quadrupole couplings", "method": {"name": "r²SCAN", "program": "dft", "known_error": "These runs use the DFT code's usual PAW data, as the ground state did."}, "notes": ["The gradients are for atoms at rest. Vzz is the tensor's principal value of largest size. A coupling is the size of eQVzz/h, for the isotope's tabulated quadrupole moment Q (Stone, IAEA, INDC(NDS)-0833, 2021). A site's number counts its element's sites in the structure's order.", "Spin–orbit coupling is left out, which can move the gradients at and beside Ir. In our tests it moved some heavy elements' by next to nothing, and Bi's in Bi₂Se₃ by over half.", "The gradients are those of the magnetic state, whose order, uneven filling of the orbitals or slight distortion can give a site a gradient or an asymmetry that the structure's symmetry forbids. Where it makes a site's atoms differ, the largest is given. An NQR line leaves out the hyperfine field of that order, which would split it."], "caution": "Some of these results are doubtful; see the notes after them.", "structure": {"cell": {"a": 8.453, "c": 19.836}, "sites": [["La", "6c", 0, 0, 0.2412], ["La", "18h", 0.1628, 0.8372, 0.088], ["Rh", "3a", 0, 0, 0], ["Ir", "3b", 0, 0, 0.5], ["Ir", "9d", 0.5, 0, 0.5]], "relaxed_in": "r²SCAN", "starting_structure": "a calculated one from the Alexandria database"}, "values": {"sites": {"La1": {"Vzz_1e21_V_per_m2": 3.27, "asymmetry": 0.0, "isotope": "139La", "quadrupole_coupling_size_MHz": 16.3, "highest_NQR_line_MHz": 3.49}, "La2": {"Vzz_1e21_V_per_m2": -7.07, "asymmetry": 0.49, "isotope": "139La", "quadrupole_coupling_size_MHz": 35.2, "highest_NQR_line_MHz": 7.36}, "Rh": {"Vzz_1e21_V_per_m2": -0.7, "asymmetry": 0.0}, "Ir1": {"Vzz_1e21_V_per_m2": -2.65, "asymmetry": 0.0, "Vzz_axis": "along c", "isotope": "191Ir", "quadrupole_coupling_size_MHz": 52.2, "highest_NQR_line_MHz": 26.1}, "Ir2": {"Vzz_1e21_V_per_m2": 5.86, "asymmetry": 0.61, "Vzz_axis": "at 19° to its shortest bond (to La)", "isotope": "191Ir", "quadrupole_coupling_size_MHz": 116, "highest_NQR_line_MHz": 61.2}}}, "ground_state": {"method": "r²SCAN", "program": "dft", "energy_above_hull_meV_per_atom": 32, "magnetic_order": "ferromagnetic", "kind_of_order_is_decided_in_this_method": false}, "notes_on_the_results": {"notes": ["At Ir1, a coarser mesh of k-points changes the gradient by 7%.", "By Löwdin's projections in the DFT code, Ir1's d orbitals hold 8.19 electrons, and dxy + dx²−y² − (dxz + dyz)/2 − dz² is 0.00, with z along the axis of Vzz; Ir2's d orbitals hold 8.15 electrons, and dxy + dx²−y² − (dxz + dyz)/2 − dz² is +0.06, with z along the axis of Vzz. These counts move charge from anions to cations, so they compare only between sites with like neighbours, and to about 0.03 electron. A positive imbalance makes Vzz more positive, but uneven p orbitals, which aren't counted, often outweigh it.", "The gradient at Ir1 and Ir2 is less sure than the known error says.", "At La1, La2 and Rh, a coarser mesh of k-points may change the gradient by up to a quarter, or by 0.04 × 10²¹ V/m² where it is small.", "The remaining notes are on the crystal's structure and ground state.", "The magnetic order is undecided, since no order with opposed spins was tried. DFT often gives a metal weak moments that the real one lacks, so this one's may not be real."]}, "run_times": {"this_property": ["r²SCAN single point with electric field gradients (13 atoms, 8×8×8 k-mesh, spin-polarised): 6.0 min on 16 vCPUs (Intel Xeon).", "r²SCAN single point with electric field gradients on a coarser k-mesh as a check (13 atoms, 6×6×6 k-mesh, spin-polarised): 2.9 min on 4 vCPUs (Intel Xeon).", "r²SCAN single point (13 atoms, 6×6×6 k-mesh, spin-polarised): 67 s on 16 vCPUs (AMD EPYC).", "Together these used 2.1 vCPU-hours."]}}